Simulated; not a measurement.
{"formula": "K3Tl2Br5", "space_group": "C2/m", "property": "electric field gradients and quadrupole couplings", "method": {"name": "r²SCAN+rVV10", "program": "dft", "known_error": "In our tests on 74 crystals, 83 quadrupole couplings of various elements lay typically 10% from the measured ones, and within 25% four times in five, though small ones can be far off."}, "notes": ["The gradients are for atoms at rest. Vzz is the tensor's principal value of largest size. A coupling is the size of eQVzz/h, for the isotope's tabulated quadrupole moment Q (Stone, IAEA, INDC(NDS)-0833, 2021). A site's number counts its element's sites in the structure's order.", "Spin–orbit coupling is left out, which can move the gradients at and beside Tl. In our tests it moved some heavy elements' by next to nothing, and Bi's in Bi₂Se₃ by over half.", "We haven't compared a gradient at Tl with measurement, so the known error doesn't cover it.", "The remaining notes are on the crystal's structure and ground state.", "Without spin–orbit coupling, the gap in r²SCAN+rVV10 of a halide of Tl or Pb is typically about 10% too narrow.", "With spin–orbit coupling a gap in r²SCAN+rVV10 is usually too narrow, so it needn't be nearer the real one than the gap without."], "caution": "Some of these results are doubtful; see the notes after them.", "structure": {"cell": {"a": 16.847, "b": 4.384, "c": 12.073, "beta": 126.97}, "sites": [["K", "2a", 0, 0, 0], ["K", "4i", 0.3887, 0, 0.6275], ["Tl", "4i", 0.1708, 0, 0.7703], ["Br", "2d", 0, 0.5, 0.5], ["Br", "4i", 0.2089, 0, 0.3005], ["Br", "4i", 0.3952, 0, 0.0795]], "relaxed_in": "r²SCAN+rVV10", "starting_structure": "a calculated one from the Alexandria database"}, "values": {"sites": {"K1": {"Vzz_1e21_V_per_m2": -1.17, "asymmetry": 0.5, "isotope": "39K", "quadrupole_coupling_size_MHz": 1.71, "highest_NQR_line_MHz": 0.889}, "K2": {"Vzz_1e21_V_per_m2": 2.22, "asymmetry": 0.7, "isotope": "39K", "quadrupole_coupling_size_MHz": 3.24, "highest_NQR_line_MHz": 1.75}, "Tl": {"Vzz_1e21_V_per_m2": -0.93, "asymmetry": 0.43}, "Br1": {"Vzz_1e21_V_per_m2": -4.96, "asymmetry": 0.05, "Vzz_axis": "at 19° to its shortest bond (to K)", "isotope": "79Br", "quadrupole_coupling_size_MHz": 37.0, "highest_NQR_line_MHz": 18.5}, "Br2": {"Vzz_1e21_V_per_m2": 3.0, "asymmetry": 0.77, "Vzz_axis": "at 44° to its shortest bond (to K)", "isotope": "79Br", "quadrupole_coupling_size_MHz": 22.4, "highest_NQR_line_MHz": 12.3}, "Br3": {"Vzz_1e21_V_per_m2": 2.38, "asymmetry": 0.93, "Vzz_axis": "at 50° to its shortest bond (to K)", "isotope": "79Br", "quadrupole_coupling_size_MHz": 17.7, "highest_NQR_line_MHz": 10.1}}}, "ground_state": {"method": "r²SCAN+rVV10", "program": "dft", "energy_above_hull_meV_per_atom": 72, "magnetic_order": "none"}, "notes_on_the_results": {"notes": ["By Löwdin's projections, Br1's p orbital along the axis of Vzz holds 1.91 electrons, and the two across it 1.84 each on average; Br2's p orbital along the axis of Vzz holds 1.86 electrons, and the two across it 1.90 each on average; Br3's p orbital along the axis of Vzz holds 1.86 electrons, and the two across it 1.87 each on average. These counts move charge from anions to cations, so they compare only between sites with like neighbours, and to about 0.03 electron. In our tests an imbalance of under 0.2 electron followed the gradient poorly.", "Where the asymmetry is near 1, Vzz's sign and axis say little."]}, "run_times": {"this_property": ["r²SCAN+rVV10 single point with electric field gradients (10 atoms, 120 k-points): 5 s on 16 vCPUs (AMD EPYC).", "r²SCAN+rVV10 single point (10 atoms, 120 k-points): 6 s on 16 vCPUs (AMD EPYC).", "Together these used 2.9 vCPU-minutes."]}}